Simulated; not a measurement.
{"formula": "NaLi3GeO4", "space_group": "I4_1/a", "property": "relaxed structure and formation energy", "method": {"name": "r²SCAN", "program": "dft", "known_error": "On oxides and halides in our tests, it missed measured formation enthalpies by 0.07 eV per atom and volumes by 1% on average. Its competing phases and elements may have used any of our builds. Put on one zero, their energies agreed within 0.13 meV per atom in nine of ten, but about one magnetic run in fifty ended in another state."}, "notes": ["A learned potential took the relaxation's first steps, and DFT finished it. No distortion of lower symmetry was looked for, except any that an order of spins or orbitals brings, so the crystal may be unstable against one.", "The hull is built from a list of measured and predicted phases of these elements, in the same method. Most of those were relaxed by a learned potential and then loosely by DFT, which in a few left the potential's cell as it was.", "A label such as Li1 counts that element's sites, in the structure's order.", "The formation energy is relative to bcc Na, bcc Li, diamond Ge and O₂ molecules.", "Our list of phases has no other structure of this formula, so none was compared.", "The gap in r²SCAN is typically 20 to 30% too narrow, by our tests."], "structure": {"origin_choice": 2, "cell": {"a": 11.02, "c": 12.715}, "sites": [["Na", "16f", 0.227, 0.011, 0.408], ["Li", "16f", 0.0089, 0.1053, 0.3186], ["Li", "16f", 0.0219, 0.0933, 0.0563], ["Li", "16f", 0.0285, 0.0873, 0.5635], ["Ge", "16f", 0.0333, 0.0743, 0.8072], ["O", "16f", 0.0529, 0.4022, 0.9215], ["O", "16f", 0.0608, 0.421, 0.6955], ["O", "16f", 0.082, 0.4218, 0.1842], ["O", "16f", 0.0861, 0.4147, 0.4483]], "relaxed_in": "r²SCAN", "before_relaxation": {"source": "a measured one from the Crystallography Open Database", "space_group": "I4_1/a", "origin_choice": 2, "cell": {"a": 11.07, "c": 12.808}, "sites": [["Na", "16f", 0.2256, 0.0127, 0.4076], ["Li", "16f", 0.003, 0.1099, 0.3197], ["Li", "16f", 0.021, 0.0953, 0.0539], ["Li", "16f", 0.028, 0.088, 0.5641], ["Ge", "16f", 0.0344, 0.073, 0.8067], ["O", "16f", 0.0495, 0.4001, 0.9203], ["O", "16f", 0.0603, 0.4202, 0.6961], ["O", "16f", 0.0804, 0.4207, 0.1848], ["O", "16f", 0.0885, 0.4149, 0.4502]]}}, "values": {"formation_energy_eV_per_atom": -2.084, "energy_above_hull_meV_per_atom": 0, "cohesive_energy_eV_per_atom": 4.42, "band_gap_eV": 4.56, "gap_is_direct": false, "least_direct_gap_eV": 4.58, "density_g_per_cm3": 3.1, "volume_Å3_per_atom": 10.72, "magnetic_order": "none", "dimensions_of_bonding": 3, "is_polar": false, "nearest_neighbours_Å": {"Ge–O": 1.75, "Li–O": 1.85, "Na–O": 2.43}, "neighbours": {"Na": "7 O at 2.43 to 3.03 Å and 5 Li at 2.86 to 3.07 Å [1 more O at 3.39 Å]", "Li1 and Li2": "4 O at 1.85 to 2.15 Å [LiO₄, with angles of 84 to 124°; more O from 2.81 Å]", "Li3": "4 O (2 at 1.93, 1 at 1.95 and 1 at 2.01 Å) [LiO₄, with angles of 98 to 119°]", "Ge": "4 O (1 at 1.75, 2 at 1.76 and 1 at 1.77 Å) [GeO₄ tetrahedron, angles 105 to 116°]", "O1": "1 Ge at 1.76 Å, 3 Li (1 at 1.88, 1 at 1.90 and 1 at 2.15 Å) and 1 Na at 2.43 Å", "O2 and O3": "1 Ge at 1.76 to 1.77 Å, 3 Li at 1.85 to 2.12 Å and 2 Na (1 at 2.46 to 2.52 and 1 at 2.78 to 3.03 Å)", "O4": "1 Ge at 1.75 Å, 3 Li (1 at 1.93, 1 at 1.97 and 1 at 2.01 Å) and 2 Na at 2.62 and 2.64 Å"}, "shortest_distances_of_other_pairs_Å": {"Li–Li": 2.55, "Li–Ge": 2.59, "Na–Ge": 3.08, "Na–Na": 3.2, "Ge–Ge": 3.94}, "lowest_mixture_of_other_formulas": [{"formula": "Li4GeO4", "space_group": "Cmcm", "share_of_atoms": 0.75, "formation_energy_eV_per_atom": -2.148, "structure_is_from": "the Materials Project"}, {"formula": "Na4GeO4", "space_group": "P-1", "share_of_atoms": 0.25, "formation_energy_eV_per_atom": -1.874, "structure_is_from": "the Materials Project"}], "energy_above_that_mixture_meV_per_atom": -5}, "measured": ["Measured at 293 K: a = 11.070 Å and c = 12.808 Å (Nowitzki and Hoppe, Revue de Chimie Minerale 23, 217, 1986; COD 1518160). The relaxed volume is 1.6% smaller. In the measured cell, the relaxed fractional coordinates put every atom within 0.09 Å of its measured place.", "Measured: volume 10.90 Å³/atom (293 K, diffraction)."], "notes_on_the_results": {"notes": ["Through its 7 O, Na shares faces with 2 Na, edges with 6 Li and 3 Ge, and corners with 9 Li and 1 Ge. Through its 4 O, Li1 shares edges with 2 Na, 1 Li and 1 Ge, and corners with 3 Na, 6 Li (Li–O–Li 92 to 159°) and 2 Ge. Through its 4 O, Li2 shares edges with 1 Na, 1 Li and 1 Ge, and corners with 4 Na, 6 Li (Li–O–Li 92 to 154°) and 2 Ge. Through its 4 O, Li3 shares edges with 3 Na and 2 Li, and corners with 2 Na, 4 Li (Li–O–Li 102 to 159°) and 4 Ge. Through its 4 O, Ge shares edges with 3 Na and 2 Li, and corners with 1 Na and 8 Li.", "The relaxed crystal is itself among the listed phases, one from the Materials Project, and the Materials Project or the COD lists a sample in its space group.", "No moments survive from a start with parallel spins.", "The band gap is indirect, from a point near k = (0, 0, 0.5) to Γ. At their nearest, the two edges' k-points lie 0.25 Å⁻¹ apart. The least direct gap lies at Γ. Here k is in the reciprocal axes of the conventional cell."]}, "run_times": {"relaxation_and_ground_state": ["The learned potential PET-MAD, first guess at the structure, which DFT may not use (72 atoms): 13 s on 4 vCPUs (Intel Xeon).", "r²SCAN single point, 2 runs (72 atoms): 15 s (16 k-points, spin-polarised) and 24 s (4×4×4 k-mesh) on 16 vCPUs (AMD EPYC).", "r²SCAN relaxation (72 atoms, 16 k-points, 7 steps): 22 s on 16 vCPUs (AMD EPYC).", "r²SCAN single point with band energies, 2 runs (72 atoms, 16 k-points): 14 s (bands at 9 k-points) and 17 s (bands at 14 k-points) on 16 vCPUs (AMD EPYC).", "Together these used 25 vCPU-minutes."]}}